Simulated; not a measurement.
{"formula": "Co3Mn2Cr3O16", "space_group": "Cm", "property": "orbital make-up of the electronic states", "method": {"name": "r²SCAN+U (U = 2.3 eV on Co, 1.7 eV on Mn and 1 eV on Cr), with Löwdin's projections of the states", "program": "our DFT code", "known_error": "In our tests on eleven compounds of Cr to Ni, VASP's U, which acts on other orbitals than our DFT code's, gave the d states 1 to 9 points more of the valence edge, in one made the lowest empty state another band's, and moved the d states' centre up by up to 0.4 eV and the anion's p down by up to 0.6 in the five where those were compared, while another choice of orbitals often changes a share by 10 to 60% of itself."}, "notes": ["Our DFT code projects the states on free atoms' orbitals, made orthogonal by Löwdin's method, and our own script averages over energy, so counts and shares are approximate.", "A shell's centre is the mean energy of the middle 80% of its filled states, over all its element's atoms, and its marks are the means around their 10% and 90% points. Its count includes its share of the bonds, so a formally empty shell has one too.", "What a shell has below the lowest energy that is counted, as in the 2s bands of N, O and F, is left out, so its count can be short.", "Energies are from the valence-band top, and states are counted down to −12 eV. A shell may have gaps between its marks, so its centre is a mean and needn't be a level. Weight in a distant band can pull a mark far out, and the centre too.", "The U lowers the filled states of the shell that it acts on and raises the empty ones, so these figures depend on its size.", "The shares of the highest filled and the lowest empty state are means over any states that are degenerate with them. Those within 0.3 eV can differ, since a flatter band nearby can outweigh that state.", "The rest of the states lies in shells that aren't named, such as most elements' outer s, or in no orbital, as between the atoms. Most metals' empty p shells aren't projected on, so their neighbours' counts and shares take in part of that weight.", "The remaining notes are on the crystal's structure and ground state.", "In our tests on oxides, the gap in r²SCAN with a U missed measured ones by 0.5 eV on average, and was about as often too wide as too narrow.", "r²SCAN+U can choose the wrong magnetic order, or give one to a crystal that really has none."], "caution": "The crystal's structure or ground state is in some doubt; see the notes after the results.", "values": {"filled_shells": {"Co 3d": {"electrons_per_atom": 6.9, "centre_eV": -4.21, "lower_mark_eV": -6.5, "upper_mark_eV": -1.5}, "Mn 3d": {"electrons_per_atom": 4.8, "centre_eV": -4.66, "lower_mark_eV": -6.6, "upper_mark_eV": -2.1}, "Cr 3d": {"electrons_per_atom": 3.9, "centre_eV": -3.33, "lower_mark_eV": -6.2, "upper_mark_eV": -0.6}, "O 2p": {"electrons_per_atom": 4.8, "centre_eV": -3.65, "lower_mark_eV": -6.2, "upper_mark_eV": -1.2}}, "shares_within_0.3_eV_of_the_valence_band_top_percent": {"O 2p": 51, "Cr 3d": 41, "Co 3d": 2, "Mn 3d": 1, "the rest": 4}, "shares_within_0.3_eV_of_the_conduction_band_bottom_percent": {"O 2p": 40, "Cr 3d": 40, "Co 3d": 11, "Mn 3d": 6, "the rest": 4}, "shares_of_the_highest_filled_state_percent": {"O 2p": 47, "Cr 3d": 45, "Co 3d": 2, "Mn 3d": 1, "the rest": 5}, "shares_of_the_lowest_empty_state_percent": {"Cr 3d": 48, "O 2p": 37, "Mn 3d": 8, "Co 3d": 4, "the rest": 3}, "other_spins_edge_below_the_valence_band_top_eV": 0.62, "other_spins_edge_above_the_conduction_band_bottom_eV": 0.45, "top_and_bottom_have_opposite_spins": false}, "structure": {"cell": {"a": 9.785, "b": 5.669, "c": 8.665, "beta": 89.92}, "sites": [["Co", "2a", 0, 0, 0], ["Co", "4b", 0.0853, 0.2526, 0.5039], ["Mn", "2a", 0.5057, 0, 0.2346], ["Mn", "2a", 0.84, 0, 0.7307], ["Cr", "2a", 0.3328, 0, 0.5122], ["Cr", "4b", 0.251, 0.248, 0.0103], ["O", "2a", 0.007, 0, 0.6119], ["O", "2a", 0.1656, 0, 0.896], ["O", "2a", 0.1654, 0, 0.3962], ["O", "2a", 0.3455, 0, 0.1052], ["O", "2a", 0.508, 0, 0.6145], ["O", "2a", 0.6515, 0, 0.3757], ["O", "2a", 0.6968, 0, 0.8747], ["O", "2a", 0.8432, 0, 0.1172], ["O", "4b", 0.0893, 0.2544, 0.1108], ["O", "4b", 0.2564, 0.2511, 0.6091], ["O", "4b", 0.4119, 0.2822, 0.8714], ["O", "4b", 0.4324, 0.218, 0.3745]], "relaxed_in": "r²SCAN+U (U = 2.3 eV on Co, 1.7 eV on Mn and 1 eV on Cr)", "starting_structure": "a calculated one from the Materials Project"}, "ground_state": {"method": "r²SCAN+U", "program": "our DFT code", "energy_above_hull_meV_per_atom": 175, "magnetic_order": "ferromagnetic"}, "notes_on_the_results": {"notes": ["The remaining notes are on the crystal's structure and ground state.", "The electrons with a U may settle in several states, and this is the lowest that a search found in this cell."]}, "run_times": {"this_property": ["Our DFT code, r²SCAN+U single point with density of states (24 atoms, 144 k-points, 1,008-point k-mesh for the density of states, spin-polarised): 5.1 min on 16 vCPUs (AMD EPYC)."]}}